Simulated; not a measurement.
{"formula": "TiW7", "space_group": "P4/mmm", "property": "dilute substitutional solute", "of": {"solute": "Cu"}, "method": {"name": "r²SCAN supercell, relaxed in a fixed cell and corrected for its strain", "program": "dft", "known_error": "In pure non-magnetic metals, plain r²SCAN missed 22 measured heats of solution by 0.13 eV on average and up to 0.5, 32 changes of volume by 0.6 Å³ and up to 3.8, with transition metals' the worst, and 18 bindings with a vacancy by 0.07 eV and up to 0.2, and all three heats at saturation were 0.3 to 0.7 eV too high; no compound was checked."}, "notes": ["One atom of Cu took the place of one of W or Ti in a supercell of 64 atoms that repeats every 11.0 Å, and the atoms were relaxed in the fixed cell. Each of five unlike sites was calculated.", "An element's sites are numbered in the order in which the structure lists them.", "The values leave out spin–orbit coupling."], "structure": {"cell": {"a": 4.474, "c": 6.326}, "sites": [["Ti", "1a", 0, 0, 0], ["W", "1b", 0, 0, 0.5], ["W", "1c", 0.5, 0.5, 0], ["W", "1d", 0.5, 0.5, 0.5], ["W", "4i", 0, 0.5, 0.2507]], "relaxed_in": "r²SCAN", "starting_structure": "a calculated one from the Open Quantum Materials Database"}, "values": {"replaces": "W", "site": ["W", "4i", 0, 0.5, 0.2507], "heat_of_solution_from_its_element_eV": 1.74, "chemical_potential_of_the_replaced_atom_for_that_heat_from_its_element_eV": -0.03, "heat_of_solution_at_saturation_eV": 1.76, "change_of_volume_Å3_per_solute_atom": -2.2}, "ground_state": {"method": "r²SCAN", "program": "dft", "energy_above_hull_meV_per_atom": 0, "magnetic_order": "none"}, "notes_on_the_results": {"notes": ["Its heat of solution on W4 is 1.74 eV, counted from fcc Cu (space group Fm-3m). That is for the growth of the host that favours the solute most, with a chemical potential, counted from the element at 0 K, of −0.03 eV for W, in equilibrium with solid TiW₅ (structure by analogy). The heat would be 1.99 eV on W3, 2.06 eV on Ti, 2.36 eV on W1 and 2.38 eV on W2, in the growth that favours each. At saturation the heat on W4 is 1.76 eV, with chemical potentials, counted from the elements at 0 K, of −0.02 eV for Cu and −0.02 eV for W, in equilibrium with solid TiW₈ from OQMD and solid TiCu₄ from the Materials Project. That heat depends on how stable solid TiW₈ really is, for which only a predicted structure was used. The higher the heat at saturation, the less dissolves.", "With the Cu on W4, relaxing moves the nearest atoms: 12 W by 0.01 Å inwards on average; 2 Ti by 0.03 Å inwards. The Cu stays on the site, and as nearest neighbours has 2 Ti at 2.71 Å and 12 W at 2.73 to 3.15 Å. By the cell's stress and the host's bulk modulus, each atom of Cu would shrink the crystal by 2.2 Å³, or 14% of a mean atom's volume. The Cu has next to no moment.", "On W3 the Cu would change the volume by −2.5 Å³, and has 14 W at 2.73 to 3.14 Å. On Ti it would change the volume by −2.0 Å³, and has 14 W at 2.73 to 3.14 Å. On W1 it would change the volume by −2.5 Å³, and has 12 W at 2.72 to 3.14 Å and 2 Ti at 3.15 Å. On W2 it would change the volume by −2.9 Å³, and has 10 W at 2.74 to 3.13 Å and 4 Ti at 3.15 Å.", "No site between the atoms was calculated. Each cell was relaxed again after the Cu had been pushed 0.3 Å off its place, so that no symmetry could hold it. That gained no more than 0.02 eV. A lower form may still have been missed. Zero-point motion and the entropy of vibrations are left out."]}, "run_times": {"this_property": ["Choice of a supercell: 4 s on 16 vCPUs (AMD EPYC).", "r²SCAN single point (8 atoms, 1,536 k-points): 12 s on 4 vCPUs (Intel Xeon 6975P-C).", "r²SCAN single point, 2 runs (8 atoms, 1,536 k-points): 26 to 27 s each on 4 vCPUs (AMD EPYC).", "r²SCAN single point, 10 runs (64 atoms): from 37 s (3×3×3 k-mesh, spin-polarised) to 3.5 min (192 k-points) on 16 vCPUs (AMD EPYC), summing to 14 min.", "r²SCAN relaxation in a fixed cell, 15 runs (64 atoms, 3×3×3 k-mesh): from 24 s (4 steps) to 3.5 min (5 steps) on 16 vCPUs (AMD EPYC), summing to 20 min.", "Together these used 9.1 vCPU-hours.", "Its runs, timed or not, include those on the perfect crystal, but not any shared ones behind its elements' energies and its competing phases."]}}